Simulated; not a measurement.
{"formula": "SrCa3Ti4O12", "space_group": "Pm", "property": "infrared spectrum", "method": {"name": "r²SCAN, from the harmonic vibrations at Γ and the Born charges", "program": "dft", "known_error": "In our tests of r²SCAN on 200 measured infrared and Raman lines of 41 crystals, half of the frequencies were within 1.6% and nine in ten within 7%, soft ones worst, but no intensity was compared with a measurement."}, "notes": ["By symmetry, the optical modes are 32A′ + 25A″, seen in both Raman and infrared spectra.", "Only a few kinds of bond are examined in naming a mode's motion, so it may also stretch others.", "The lines are at their harmonic, transverse frequencies. Stability away from Γ wasn't calculated. Intensities are areas, averaged over directions and for a mole of the formula as it's written. A relative one has the largest as 100. Brackets give the direction of the field that is absorbed. Only the main shares of the kinetic energy are given.", "The remaining notes are on the crystal's structure and ground state.", "The gap in r²SCAN is typically 20 to 30% too narrow, by our tests."], "caution": "Some of these results are doubtful; see the notes after them.", "structure": {"cell": {"a": 5.421, "b": 7.679, "c": 5.462, "beta": 89.87}, "sites": [["Sr", "1a", -0.0031, 0, -0.0026], ["Ca", "1a", 0.4854, 0, 0.5129], ["Ca", "1b", 0.497, 0.5, 0.4457], ["Ca", "1b", 0.9851, 0.5, 0.9358], ["Ti", "2c", 0.4865, 0.252, 0.9775], ["Ti", "2c", 0.9892, 0.2535, 0.4719], ["O", "1a", 0.5466, 0, 0.9554], ["O", "1a", 0.926, 0, 0.4778], ["O", "1b", 0.0665, 0.5, 0.4864], ["O", "1b", 0.4225, 0.5, 0.0045], ["O", "2c", 0.2179, 0.2267, 0.7586], ["O", "2c", 0.2865, 0.2126, 0.267], ["O", "2c", 0.7154, 0.291, 0.6954], ["O", "2c", 0.7848, 0.2871, 0.1919]], "relaxed_in": "r²SCAN", "starting_structure": "a calculated one from the Materials Project"}, "values": {"infrared_active_lines": 57, "strongest_line_cm-1": 17, "its_intensity_km_per_mol": 10091, "total_intensity_km_per_mol": 39531, "highest_polar_longitudinal_frequency_cm-1": 820, "lines": [{"frequency_cm-1": 17, "symmetry": "A′ (⊥ b)", "relative_intensity": 100, "raman_active": true, "kinetic_energy": "O 49%, Ti 44%", "motion": "stretches Ti–O"}, {"frequency_cm-1": 39, "symmetry": "A″ (∥ b)", "relative_intensity": 94, "raman_active": true, "kinetic_energy": "Ti 51%, O 47%", "motion": "stretches Ti–O"}, {"frequency_cm-1": 94, "symmetry": "A″ (∥ b)", "relative_intensity": 10, "raman_active": true, "kinetic_energy": "Ti 79%", "motion": "stretches Ti–O"}, {"frequency_cm-1": 107, "symmetry": "A″ (∥ b)", "relative_intensity": 0, "raman_active": true, "kinetic_energy": "Ti 96%", "motion": "stretches Ti–O"}, {"frequency_cm-1": 120, "symmetry": "A′ (⊥ b)", "relative_intensity": 46, "raman_active": true, "kinetic_energy": "O 54%, Ca 23%, Ti 20%"}, {"frequency_cm-1": 121, "symmetry": "A′ (⊥ b)", "relative_intensity": 2, "raman_active": true, "kinetic_energy": "Sr 49%, O 26%, Ca 20%"}, {"frequency_cm-1": 126, "symmetry": "A″ (∥ b)", "relative_intensity": 3, "raman_active": true, "kinetic_energy": "O 28%, Sr 28%, Ca 26%"}, {"frequency_cm-1": 129, "symmetry": "A′ (⊥ b)", "relative_intensity": 3, "raman_active": true, "kinetic_energy": "O 71%"}, {"frequency_cm-1": 139, "symmetry": "A″ (∥ b)", "relative_intensity": 0, "raman_active": true, "kinetic_energy": "Ti 66%, Ca 27%"}, {"frequency_cm-1": 152, "symmetry": "A′ (⊥ b)", "relative_intensity": 8, "raman_active": true, "kinetic_energy": "Ca 39%, Sr 37%"}, {"frequency_cm-1": 163, "symmetry": "A′ (⊥ b)", "relative_intensity": 27, "raman_active": true, "kinetic_energy": "Ca 58%, Ti 22%"}, {"frequency_cm-1": 169, "symmetry": "A″ (∥ b)", "relative_intensity": 3, "raman_active": true, "kinetic_energy": "O 59%, Ti 28%"}, {"frequency_cm-1": 170, "symmetry": "A′ (⊥ b)", "relative_intensity": 4, "raman_active": true, "kinetic_energy": "Ca 66%, O 22%"}, {"frequency_cm-1": 177, "symmetry": "A′ (⊥ b)", "relative_intensity": 21, "raman_active": true, "kinetic_energy": "O 56%, Ca 31%"}, {"frequency_cm-1": 179, "symmetry": "A″ (∥ b)", "relative_intensity": 0, "raman_active": true, "kinetic_energy": "O 67%, Ti 15%"}, {"frequency_cm-1": 187, "symmetry": "A″ (∥ b)", "relative_intensity": 0, "raman_active": true, "kinetic_energy": "Ca 56%, Sr 23%, O 20%"}, {"frequency_cm-1": 192, "symmetry": "A′ (⊥ b)", "relative_intensity": 1, "raman_active": true, "kinetic_energy": "Ca 39%, Sr 36%"}, {"frequency_cm-1": 200, "symmetry": "A″ (∥ b)", "relative_intensity": 1, "raman_active": true, "kinetic_energy": "O 59%, Ca 32%"}, {"frequency_cm-1": 207, "symmetry": "A′ (⊥ b)", "relative_intensity": 4, "raman_active": true, "kinetic_energy": "Ca 69%, O 19%"}, {"frequency_cm-1": 214, "symmetry": "A′ (⊥ b)", "relative_intensity": 0, "raman_active": true, "kinetic_energy": "Ca 63%, Ti 22%"}, {"frequency_cm-1": 227, "symmetry": "A′ (⊥ b)", "relative_intensity": 0, "raman_active": true, "kinetic_energy": "Ca 73%, O 20%"}, {"frequency_cm-1": 233, "symmetry": "A″ (∥ b)", "relative_intensity": 0, "raman_active": true, "kinetic_energy": "Ca 70%, O 21%"}, {"frequency_cm-1": 240, "symmetry": "A″ (∥ b)", "relative_intensity": 2, "raman_active": true, "kinetic_energy": "O 60%, Ca 26%"}, {"frequency_cm-1": 261, "symmetry": "A′ (⊥ b)", "relative_intensity": 0, "raman_active": true, "kinetic_energy": "O 81%, Ti 15%"}, {"frequency_cm-1": 268, "symmetry": "A′ (⊥ b)", "relative_intensity": 0, "raman_active": true, "kinetic_energy": "O 88%"}, {"frequency_cm-1": 271, "symmetry": "A′ (⊥ b)", "relative_intensity": 0, "raman_active": true, "kinetic_energy": "O 79%"}, {"frequency_cm-1": 286, "symmetry": "A″ (∥ b)", "relative_intensity": 0, "raman_active": true, "kinetic_energy": "O 92%"}, {"frequency_cm-1": 302, "symmetry": "A′ (⊥ b)", "relative_intensity": 3, "raman_active": true, "kinetic_energy": "O 73%, Ti 25%"}, {"frequency_cm-1": 310, "symmetry": "A′ (⊥ b)", "relative_intensity": 2, "raman_active": true, "kinetic_energy": "O 90%"}, {"frequency_cm-1": 325, "symmetry": "A′ (⊥ b)", "relative_intensity": 0, "raman_active": true, "kinetic_energy": "O 78%"}, {"frequency_cm-1": 331, "symmetry": "A′ (⊥ b)", "relative_intensity": 0, "raman_active": true, "kinetic_energy": "O 91%"}, {"frequency_cm-1": 344, "symmetry": "A″ (∥ b)", "relative_intensity": 0, "raman_active": true, "kinetic_energy": "O 95%"}, {"frequency_cm-1": 351, "symmetry": "A″ (∥ b)", "relative_intensity": 0, "raman_active": true, "kinetic_energy": "O 95%"}, {"frequency_cm-1": 360, "symmetry": "A′ (⊥ b)", "relative_intensity": 0, "raman_active": true, "kinetic_energy": "O 95%"}, {"frequency_cm-1": 370, "symmetry": "A′ (⊥ b)", "relative_intensity": 0, "raman_active": true, "kinetic_energy": "O 90%"}, {"frequency_cm-1": 404, "symmetry": "A″ (∥ b)", "relative_intensity": 0, "raman_active": true, "kinetic_energy": "Ti 73%, O 26%", "motion": "stretches Ti–O"}, {"frequency_cm-1": 419, "symmetry": "A″ (∥ b)", "relative_intensity": 3, "raman_active": true, "kinetic_energy": "Ti 87%", "motion": "stretches Ti–O"}, {"frequency_cm-1": 433, "symmetry": "A′ (⊥ b)", "relative_intensity": 4, "raman_active": true, "kinetic_energy": "Ti 92%", "motion": "stretches Ti–O"}, {"frequency_cm-1": 442, "symmetry": "A″ (∥ b)", "relative_intensity": 0, "raman_active": true, "kinetic_energy": "O 96%", "motion": "stretches Ti–O"}, {"frequency_cm-1": 453, "symmetry": "A′ (⊥ b)", "relative_intensity": 0, "raman_active": true, "kinetic_energy": "O 96%"}, {"frequency_cm-1": 456, "symmetry": "A″ (∥ b)", "relative_intensity": 0, "raman_active": true, "kinetic_energy": "O 99%"}, {"frequency_cm-1": 461, "symmetry": "A′ (⊥ b)", "relative_intensity": 0, "raman_active": true, "kinetic_energy": "O 81%, Ti 16%"}, {"frequency_cm-1": 471, "symmetry": "A′ (⊥ b)", "relative_intensity": 0, "raman_active": true, "kinetic_energy": "O 73%, Ti 24%"}, {"frequency_cm-1": 486, "symmetry": "A″ (∥ b)", "relative_intensity": 0, "raman_active": true, "kinetic_energy": "O 99%", "motion": "stretches Ti–O"}, {"frequency_cm-1": 486, "symmetry": "A′ (⊥ b)", "relative_intensity": 0, "raman_active": true, "kinetic_energy": "O 82%, Ti 16%"}, {"frequency_cm-1": 491, "symmetry": "A′ (⊥ b)", "relative_intensity": 0, "raman_active": true, "kinetic_energy": "O 49%, Ti 44%"}, {"frequency_cm-1": 496, "symmetry": "A″ (∥ b)", "relative_intensity": 0, "raman_active": true, "kinetic_energy": "O 97%", "motion": "stretches Ti–O"}, {"frequency_cm-1": 513, "symmetry": "A″ (∥ b)", "relative_intensity": 1, "raman_active": true, "kinetic_energy": "O 99%", "motion": "stretches Ti–O"}, {"frequency_cm-1": 521, "symmetry": "A′ (⊥ b)", "relative_intensity": 13, "raman_active": true, "kinetic_energy": "O 96%", "motion": "stretches Ti–O"}, {"frequency_cm-1": 524, "symmetry": "A″ (∥ b)", "relative_intensity": 4, "raman_active": true, "kinetic_energy": "O 83%, Ti 17%", "motion": "stretches Ti–O"}, {"frequency_cm-1": 527, "symmetry": "A″ (∥ b)", "relative_intensity": 10, "raman_active": true, "kinetic_energy": "O 93%", "motion": "stretches Ti–O"}, {"frequency_cm-1": 538, "symmetry": "A′ (⊥ b)", "relative_intensity": 7, "raman_active": true, "kinetic_energy": "O 86%", "motion": "stretches Ti–O"}, {"frequency_cm-1": 551, "symmetry": "A′ (⊥ b)", "relative_intensity": 9, "raman_active": true, "kinetic_energy": "O 83%, Ti 15%", "motion": "stretches Ti–O"}, {"frequency_cm-1": 561, "symmetry": "A′ (⊥ b)", "relative_intensity": 0, "raman_active": true, "kinetic_energy": "Ti 53%, O 47%"}, {"frequency_cm-1": 748, "symmetry": "A″ (∥ b)", "relative_intensity": 0, "raman_active": true, "kinetic_energy": "O 98%", "motion": "stretches Ti–O"}, {"frequency_cm-1": 786, "symmetry": "A′ (⊥ b)", "relative_intensity": 0, "raman_active": true, "kinetic_energy": "O 99%", "motion": "stretches Ti–O"}, {"frequency_cm-1": 819, "symmetry": "A″ (∥ b)", "relative_intensity": 0, "raman_active": true, "kinetic_energy": "O 100%", "motion": "stretches Ti–O"}]}, "ground_state": {"method": "r²SCAN", "program": "dft", "energy_above_hull_meV_per_atom": 11, "magnetic_order": "none"}, "notes_on_the_results": {"notes": ["The second strongest line, at 39 cm⁻¹, is 94% as strong as the strongest, so a small error could make them change places.", "The Born charges, as means over directions and each element's atoms, are 2.46 for Sr, 2.44 for Ca, 6.80 for Ti and −3.08 for O. A line's dipole needn't follow from the mean Born charges, since their principal values run from −5.49 to −1.83 for O.", "The polar mode at 17 cm⁻¹ is so soft that a small error in the forces would move it far.", "The lowest vibration at Γ, at 17 cm⁻¹, is too near zero to tell whether the crystal would distort.", "The stiffness against its softest strain is too small, or too uncertain, to tell whether the structure is mechanically stable."]}, "run_times": {"this_property": ["r²SCAN DFPT Γ-point phonons, permittivity and Born charges with their ground state (20 atoms, 72 k-points, further k-points of its own for the field's response): 9.6 min on 4 vCPUs (Intel Xeon Platinum 8488C).", "r²SCAN DFPT Γ-point phonons with their ground state (20 atoms, 240 k-points): 3.6 min on 16 vCPUs (AMD EPYC).", "Together these used 97 vCPU-minutes."]}}